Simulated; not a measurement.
{"formula": "Li2Mn(SO4)2·2H2O", "space_group": "P2_1/c", "property": "electric field gradients and quadrupole couplings", "method": {"name": "r²SCAN+U+rVV10 (U = 1.7 eV on Mn)", "program": "dft", "known_error": "In our tests on 74 crystals, none a known magnet or with a U, 83 quadrupole couplings lay typically 10% from the measured ones, but small ones can be far off, and in four salts with nearly degenerate d orbitals Fe's Mössbauer splittings were mostly 1.6 to 3 times too large."}, "notes": ["The gradients are for atoms at rest. Vzz is the tensor's principal value of largest size. A coupling is the size of eQVzz/h, for the isotope's tabulated quadrupole moment Q (Stone, IAEA, INDC(NDS)-0833, 2021). A site's number counts its element's sites in the structure's order.", "The gradients are those of the magnetic state, whose order, uneven filling of the orbitals or slight distortion can give a site a gradient or an asymmetry that the structure's symmetry forbids. Where it makes a site's atoms differ, the largest is given. An NQR line leaves out the hyperfine field of that order, which would split it.", "Our tests had no ²H. Where water or a CH₃, NH₃ or NH₄ group turns, a measured coupling is an average, and can be far smaller.", "The remaining notes are on the crystal's structure and ground state.", "In our tests on oxides of divalent Mn or Ni, the gap in r²SCAN with a U was mostly too narrow, by up to 1.8 eV.", "r²SCAN+U+rVV10 can choose the wrong magnetic order, or give one to a crystal that really has none."], "caution": "Some of these results are doubtful; see the notes after them.", "structure": {"cell": {"a": 5.316, "b": 13.074, "c": 5.467, "beta": 97.61}, "sites": [["Li", "4e", 0.3449, 0.1157, 0.6799], ["Mn", "2a", 0, 0, 0], ["H", "4e", 0.1193, 0.2029, 0.9928], ["H", "4e", 0.3529, 0.1518, 0.1497], ["S", "4e", 0.2311, 0.6153, 0.0194], ["O", "4e", -0.0094, 0.672, 0.9958], ["O", "4e", 0.2236, 0.1407, 0.0044], ["O", "4e", 0.2237, 0.5313, 0.2025], ["O", "4e", 0.273, 0.5694, 0.7773], ["O", "4e", 0.4532, 0.6811, 0.0936]], "relaxed_in": "r²SCAN+U+rVV10 (U = 1.7 eV on Mn)", "starting_structure": "a calculated one from the Alexandria database"}, "values": {"sites": {"Li": {"Vzz_1e21_V_per_m2": 0.075, "asymmetry": 0.37, "isotope": "7Li", "quadrupole_coupling_size_MHz": 0.072, "highest_NQR_line_MHz": 0.037}, "Mn": {"Vzz_1e21_V_per_m2": 1.88, "asymmetry": 0.94, "Vzz_axis": "at 68° to its shortest bond (to O)", "isotope": "55Mn", "quadrupole_coupling_size_MHz": 15.0, "highest_NQR_line_MHz": 4.0}, "H1": {"Vzz_1e21_V_per_m2": 3.34, "asymmetry": 0.12, "isotope": "2H", "quadrupole_coupling_size_MHz": 0.231, "highest_NQR_line_MHz": 0.18}, "H2": {"Vzz_1e21_V_per_m2": 3.04, "asymmetry": 0.14, "isotope": "2H", "quadrupole_coupling_size_MHz": 0.21, "highest_NQR_line_MHz": 0.165}, "S": {"Vzz_1e21_V_per_m2": -1.45, "asymmetry": 0.55, "isotope": "33S", "quadrupole_coupling_size_MHz": 2.44, "highest_NQR_line_MHz": 1.28}, "O1": {"Vzz_1e21_V_per_m2": 13.6, "asymmetry": 0.13, "isotope": "17O", "quadrupole_coupling_size_MHz": 8.43, "highest_NQR_line_MHz": 2.52}, "O2": {"Vzz_1e21_V_per_m2": -12.0, "asymmetry": 0.8, "isotope": "17O", "quadrupole_coupling_size_MHz": 7.41, "highest_NQR_line_MHz": 2.03}, "O3": {"Vzz_1e21_V_per_m2": 14.0, "asymmetry": 0.16, "isotope": "17O", "quadrupole_coupling_size_MHz": 8.69, "highest_NQR_line_MHz": 2.59}, "O4": {"Vzz_1e21_V_per_m2": 13.8, "asymmetry": 0.15, "isotope": "17O", "quadrupole_coupling_size_MHz": 8.55, "highest_NQR_line_MHz": 2.55}, "O5": {"Vzz_1e21_V_per_m2": 13.2, "asymmetry": 0.01, "isotope": "17O", "quadrupole_coupling_size_MHz": 8.16, "highest_NQR_line_MHz": 2.45}}}, "ground_state": {"method": "r²SCAN+U+rVV10", "program": "dft", "energy_above_hull_meV_per_atom": 9, "magnetic_order": "antiferromagnetic"}, "notes_on_the_results": {"notes": ["By Löwdin's projections, Mn's d orbitals hold 5.19 electrons, and dxy + dx²−y² − (dxz + dyz)/2 − dz² is +0.01, with z along the axis of Vzz. These counts move charge from anions to cations, so they compare only between sites with like neighbours, and to about 0.03 electron. A positive imbalance makes Vzz more positive, but uneven p orbitals, which aren't counted, often outweigh it.", "Where the asymmetry is near 1, Vzz's sign and axis say little."]}, "run_times": {"this_property": ["r²SCAN+U+rVV10 single point with electric field gradients (76 atoms, 56 k-points, spin-polarised): 86 s on 16 vCPUs (Intel Xeon).", "r²SCAN+U+rVV10 single point (76 atoms, 56 k-points, spin-polarised): 2.6 min on 16 vCPUs (Intel Xeon).", "Together these used 64 vCPU-minutes."]}}